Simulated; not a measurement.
{"formula": "MgMn5Br12", "space_group": "C2/m", "property": "refractive index and optical absorption", "method": {"name": "r²SCAN+U+rVV10 by independent particles, moved to HSE06's gap, without excitons, local fields, phonons or spin–orbit coupling", "program": "dft", "known_error": "We have no test on magnets, and in our tests on 54 other crystals with direct gaps over 1.2 eV, it missed the refractive index measured below the gap by 3% on average."}, "notes": ["In a magnet one shift for all transitions is crude, and those within an ion's own shell, which colour many such crystals, are missing. Local fields would lower the index and the absorption most for light polarised perpendicular to its layers. In our tests on four layered semiconductors, that index less the one within the layers was 0.2 to 0.6 too high, so a large birefringence may be half the real one, and a small one many times too small or of the wrong sign.", "The onsets share the error of HSE06's gap. We have no test on such salts of divalent manganese, and in our tests on ten ionic halides without moments, to which it gave 4 to 6 eV, HSE06 was 1.1 to 2.6 eV narrower than the measured band gap.", "Coordinates of k are in the reciprocal axes of the conventional cell.", "The remaining notes are on the crystal's structure and ground state.", "In our tests on five chlorides and bromides, the gap in r²SCAN with a U was up to 1.5 eV too narrow.", "r²SCAN+U+rVV10 can choose the wrong magnetic order, or give one to a crystal that really has none."], "caution": "The crystal's structure or ground state is in some doubt; see the notes after the results.", "structure": {"cell": {"a": 6.678, "b": 11.568, "c": 12.71, "beta": 100.08}, "sites": [["Mg", "2a", 0, 0, 0], ["Mn", "2d", 0, 0.5, 0.5], ["Mn", "4g", 0, 0.3333, 0], ["Mn", "4h", 0, 0.1667, 0.5], ["Br", "4i", 0.2072, 0, 0.6214], ["Br", "4i", 0.3709, 0, 0.1206], ["Br", "8j", 0.1252, 0.1654, 0.8794], ["Br", "8j", 0.2071, 0.3333, 0.6214]], "relaxed_in": "r²SCAN+U+rVV10 (U = 1.7 eV on Mn)", "starting_structure": "a guess, made by putting other elements into another crystal's structure, and relaxing or resizing it with learned potentials"}, "values": {"refractive_index_at_long_wavelengths": 1.93, "electronic_permittivity": 3.72, "refractive_index_at_589_nm": 1.97, "refractive_index_at_589_nm_by_polarisation": {"perpendicular to the ab plane": 1.94, "along a": 1.99, "along b": 1.99}, "birefringence_at_long_wavelengths": 0.041, "birefringence_at_589_nm": 0.046, "abbe_number": 31, "onset_of_direct_absorption_at_1_per_μm_eV": 4.88, "onset_above_band_gap_eV": 0.78, "onset_of_direct_absorption_at_10_per_μm_eV": 5.53, "direct_absorption_at_589_nm_per_μm": 0, "efficiency_of_an_ideal_solar_cell_0.5_μm_thick_by_direct_absorption_percent": 0.0}, "ground_state": {"method": "r²SCAN+U+rVV10", "program": "dft", "energy_above_hull_meV_per_atom": 0, "magnetic_order": "ferrimagnetic", "kind_of_order_is_decided_in_this_method": false}, "notes_on_the_results": {"notes": ["Every transition is moved up by 0.63 eV, which makes the least direct gap 4.35 eV, as in HSE06. The band gap in HSE06 is 4.11 eV, and without phonons nothing is absorbed between the two. The calculated cell is nearly 3 copies of a smaller one, whose bands it folds together, so the least direct gap here may be an indirect gap of that smaller cell.", "The transition across r²SCAN+U+rVV10's least direct gap, at a point near k = (0.2, 1, 0.33) in this cell's folded zone, is forbidden or nearly so: its Kane energy 2|p|²/m is under 0.01 eV. The first transition at that point whose mean Kane energy is 1 eV or more lies 1.48 eV higher.", "Direct absorption that is under 1 per μm, but can still matter in a thick piece, begins at the least direct gap of 4.35 eV.", "Some polarisation reaches 1 per μm at 4.67 eV, and at 5.20 eV all of them do, a spread of 0.53 eV. The first polarisation lies perpendicular to the ab plane and the last along a, 89° apart. In between, the strongest absorption falls back to 1.9 per μm, at 5.19 eV.", "Up to 11 eV, the mean ε₂, smoothed by 0.1 eV, has peaks of 6.6 at 7.6 eV and 5.4 at 9.1 eV.", "The remaining notes are on the crystal's structure and ground state.", "The magnetic order is undecided, since the lowest states are too close to rank with confidence.", "The gap depends on the order: in r²SCAN+U+rVV10 and on the same k-points, another state, with opposed spins and no net moment, has a gap that is 0.38 eV wider."]}, "run_times": {"this_property": ["HSE06 single point with band energies (18 atoms, 12 k-points, bands at 6 k-points, spin-polarised): 65 s on 16 vCPUs (Intel Xeon).", "r²SCAN+U+rVV10 single point with independent-particle optics (18 atoms, 96 k-points, 24-point k-mesh for the optics, 199 bands, k·p interpolation between the k-points, spin-polarised): 1.8 min on 16 vCPUs (Intel Xeon).", "r²SCAN+U+rVV10 single point with independent-particle optics (18 atoms, 96 k-points, 1 k-point for the optics, 68 empty bands, spin-polarised): 1.8 min on 16 vCPUs (Intel Xeon).", "Together these used 73 vCPU-minutes."]}}